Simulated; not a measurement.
{"formula": "Na3YTi2Te6", "space_group": "C2/m", "property": "magnetic ground state among collinear orders", "method": {"name": "r²SCAN+rVV10", "program": "dft", "known_error": "On metals with no moment on V to Ni or in an f shell in our tests, it told rightly whether a magnet has a net moment or is an antiferromagnet in 4 of 7, gave moments to 7 of 18 that have no magnetic order, and made weak magnets' moments several times too large. Its competing phases and elements may have used any of our builds. Put on one zero, their energies agreed within 0.13 meV per atom in nine of ten, but about one magnetic run in fifty ended in another state."}, "notes": ["The moments are spins alone, and a site's is that within a sphere whose radius is about 0.4 of its atom's shortest bond.", "The values with spin–orbit coupling rest on a further run, with no atom moved and the spins started along c. All the others leave it out.", "The polarisation is averaged over about 0.1 eV.", "r²SCAN+rVV10 can give a metal moments that are too large, or that the real one lacks, and can choose the wrong order."], "caution": "Some of these results are doubtful; see the notes after them.", "structure": {"cell": {"a": 7.286, "b": 12.56, "c": 7.813, "beta": 108.26}, "sites": [["Na", "2a", 0, 0, 0], ["Na", "4g", 0, 0.341, 0], ["Y", "2d", 0, 0.5, 0.5], ["Ti", "4h", 0, 0.1681, 0.5], ["Te", "4i", 0.2216, 0, 0.7211], ["Te", "8j", 0.2503, 0.1769, 0.2772]], "relaxed_in": "r²SCAN+rVV10", "starting_structure": "a calculated one from the Alexandria database"}, "values": {"magnetic_order": "ferromagnetic", "kind_of_order_is_decided_in_this_method": false, "net_moment_μB_per_formula_unit": 2.0, "magnetisation_T": 0.069, "site_moments_μB": {"Ti": 0.94}, "spin_polarisation_at_fermi_level_percent": 100, "whole_band_gap_of_the_insulating_spin_eV": 0.85, "with_spin_orbit": {"sizes_of_spin_moments_μB": {"Ti": 0.94}, "net_spin_moment_μB_per_formula_unit": 2.01}, "without_it_on_the_same_k_points": {"sizes_of_spin_moments_μB": {"Ti": 0.94}, "net_spin_moment_μB_per_formula_unit": 2.0}, "list_of_orders": [{"order": "parallel spins", "energy_meV_per_magnetic_atom": 0}, {"order": "spins opposed in none of the Ti–Ti pairs at 4.18 Å, none at 4.22 Å and all at 7.79 Å", "energy_meV_per_magnetic_atom": 1.6}, {"order": "spins opposed in none of the Ti–Ti pairs at 4.18 Å, all at 4.22 Å and none at 7.79 Å", "energy_meV_per_magnetic_atom": 2.4}, {"order": "spins opposed in none of the Ti–Ti pairs at 4.18 Å, all at 4.22 Å and all at 7.79 Å", "energy_meV_per_magnetic_atom": 3.6}, {"order": "spins opposed in all of the Ti–Ti pairs at 4.18 Å, all at 4.22 Å and none at 7.79 Å", "energy_meV_per_magnetic_atom": 5.6}]}, "ground_state": {"method": "r²SCAN+rVV10", "program": "dft", "energy_above_hull_meV_per_atom": 27}, "notes_on_the_results": {"notes": ["By their coarse meshes of k-points, the list's energies can be several meV off.", "The magnetic order is undecided, since the lowest states are too close to rank with confidence. One of them has opposed spins and no net moment, and the values are for another.", "No state is clearly lower than this one, of those found from 12 collinear starts. The list's distances and energies, per Ti, are from rougher runs with fewer k-points, on the structure relaxed from parallel spins. With the two compared states relaxed and with the full k-points, the best other state (spins opposed in half of the pairs at 4.18 Å, none at 4.22 Å and half at 7.79 Å) lies 0.2 meV per Ti lower. That is so slight that parallel spins are shown by convention. The gap depends on the order: in r²SCAN+rVV10 and on the same k-points, another state, with opposed spins and no net moment, has a gap of 0.45 eV. The list leaves out further states, from +5.6 up.", "It is a half-metal, with its gap in the minority spin.", "The ground state's bands, in r²SCAN+rVV10, touch or overlap only slightly, and that functional can close a real gap."]}}